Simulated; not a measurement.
{"formula": "Sc3CuAu2Zn3", "space_group": "P-62m", "property": "electric field gradients and quadrupole couplings", "method": {"name": "r²SCAN", "program": "dft", "known_error": "These runs use's own PAW data, which differ from the ground state's."}, "notes": ["The gradients are for atoms at rest. Vzz is the tensor's principal value of largest size. A coupling is the size of eQVzz/h, for the isotope's tabulated quadrupole moment Q (Stone, IAEA, INDC(NDS)-0833, 2021).", "Spin–orbit coupling is left out, which can move the gradients at and beside Au. In our tests it moved some heavy elements' by next to nothing, and Bi's in Bi₂Se₃ by over half."], "caution": "Some of these results are doubtful; see the notes after them.", "values": {"sites": {"Sc": {"Vzz_1e21_V_per_m2": 1.59, "asymmetry": 0.6, "isotope": "45Sc", "quadrupole_coupling_size_MHz": 8.45, "highest_NQR_line_MHz": 1.74}, "Cu": {"Vzz_1e21_V_per_m2": 0.73, "asymmetry": 0.0, "isotope": "63Cu", "quadrupole_coupling_size_MHz": 3.91, "highest_NQR_line_MHz": 1.95}, "Au": {"Vzz_1e21_V_per_m2": 20.0, "asymmetry": 0.0, "Vzz_axis": "along c", "isotope": "197Au", "quadrupole_coupling_size_MHz": 264, "highest_NQR_line_MHz": 132}, "Zn": {"Vzz_1e21_V_per_m2": -0.93, "asymmetry": 0.9, "isotope": "67Zn", "quadrupole_coupling_size_MHz": 2.74, "highest_NQR_line_MHz": 0.738}}}, "structure": {"cell": {"a": 7.077, "c": 3.611}, "sites": [["Sc", "3f", 0.4012, 0, 0], ["Cu", "1a", 0, 0, 0], ["Au", "2d", "1/3", "2/3", 0.5], ["Zn", "3g", 0.7572, 0, 0.5]], "relaxed_in": "r²SCAN", "starting_structure": "a calculated one from the Open Quantum Materials Database"}, "ground_state": {"method": "r²SCAN", "program": "dft", "energy_above_hull_meV_per_atom": 0, "magnetic_order": "none"}, "notes_on_the_results": {"notes": ["By Löwdin's projections in the DFT code, Au's d orbitals hold 9.59 electrons, and dxy + dx²−y² − (dxz + dyz)/2 − dz² is +0.01, with z along the axis of Vzz. These counts move charge from anions to cations, so they compare only between sites with like neighbours, and to about 0.03 electron. A positive imbalance makes Vzz more positive, but uneven p orbitals, which aren't counted, often outweigh it.", "The gradient at Au is less sure than the known error says. Those of linear gold(I) were 11 to 38% too small, and those of square-planar gold(III) up to 1.9 mm/s off, most of all where the measured one is near zero.", "At Sc, Cu and Zn, a coarser mesh of k-points may change the gradient by up to a quarter, or by 0.04 × 10²¹ V/m² where it is small.", "Where the asymmetry is near 1, Vzz's sign and axis say little."]}, "run_times": {"this_property": ["r²SCAN single point with electric field gradients (9 atoms, 3,312 k-points): 98 s on 4 vCPUs (Intel Xeon).", "r²SCAN single point with electric field gradients on a coarser k-mesh as a check (9 atoms, 1,458 k-points): 82 s on 4 vCPUs (Intel Xeon).", "r²SCAN single point (9 atoms, 686 k-points): 40 s on 4 vCPUs (AMD EPYC).", "Together these used 15 vCPU-minutes."]}}